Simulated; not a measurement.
{"formula": "Ca2Pd3Ga4Sn", "space_group": "P-4m2", "property": "electric field gradients and quadrupole couplings", "method": {"name": "r²SCAN", "program": "our DFT code", "known_error": "In our tests on 74 crystals, 83 quadrupole couplings of various elements lay typically 10% from the measured ones, and within 25% four times in five, though small ones can be far off."}, "notes": ["The gradients are for atoms at rest. Vzz is the tensor's principal value of largest size. A coupling is the size of eQVzz/h, for the isotope's tabulated quadrupole moment Q (Stone, IAEA, INDC(NDS)-0833, 2021). A site's number counts its element's sites in the structure's order.", "Spin–orbit coupling is left out, which can move the gradients at and beside Sn. In our tests it moved some heavy elements' by next to nothing, and Bi's in Bi₂Se₃ by over half."], "caution": "Some of these results are doubtful; see the notes after them.", "structure": {"cell": {"a": 4.222, "c": 11.061}, "sites": [["Ca", "2g", 0, 0.5, 0.2598], ["Pd", "1a", 0, 0, 0], ["Pd", "2g", 0, 0.5, 0.6259], ["Ga", "1c", 0.5, 0.5, 0.5], ["Ga", "1d", 0, 0, 0.5], ["Ga", "2g", 0, 0.5, 0.8484], ["Sn", "1b", 0.5, 0.5, 0]], "relaxed_in": "r²SCAN", "starting_structure": "a calculated one from the Alexandria database"}, "values": {"sites": {"Ca": {"Vzz_1e21_V_per_m2": 1.62, "asymmetry": 0.23, "isotope": "43Ca", "quadrupole_coupling_size_MHz": 1.6, "highest_NQR_line_MHz": 0.34}, "Pd1": {"Vzz_1e21_V_per_m2": -0.43, "asymmetry": 0.0, "isotope": "105Pd", "quadrupole_coupling_size_MHz": 6.86, "highest_NQR_line_MHz": 2.06}, "Pd2": {"Vzz_1e21_V_per_m2": -3.42, "asymmetry": 0.34, "isotope": "105Pd", "quadrupole_coupling_size_MHz": 54.6, "highest_NQR_line_MHz": 16.0}, "Ga1": {"Vzz_1e21_V_per_m2": -2.03, "asymmetry": 0.0, "Vzz_axis": "along c", "isotope": "69Ga", "quadrupole_coupling_size_MHz": 8.41, "highest_NQR_line_MHz": 4.2}, "Ga2": {"Vzz_1e21_V_per_m2": -1.74, "asymmetry": 0.0, "Vzz_axis": "along c", "isotope": "69Ga", "quadrupole_coupling_size_MHz": 7.2, "highest_NQR_line_MHz": 3.6}, "Ga3": {"Vzz_1e21_V_per_m2": -3.63, "asymmetry": 0.32, "Vzz_axis": "along c (towards a neighbouring Pd)", "isotope": "69Ga", "quadrupole_coupling_size_MHz": 15.0, "highest_NQR_line_MHz": 7.64}, "Sn": {"Vzz_1e21_V_per_m2": -6.84, "asymmetry": 0.0}}}, "ground_state": {"method": "r²SCAN", "program": "our DFT code", "energy_above_hull_meV_per_atom": 48, "magnetic_order": "none"}, "notes_on_the_results": {"notes": ["At Ga2, a coarser mesh of k-points changes the gradient by 5%.", "By Löwdin's projections, Ga1's p orbital along the axis of Vzz holds 0.82 electrons, and the two across it 0.70 each on average; Ga2's p orbital along the axis of Vzz holds 0.80 electrons, and the two across it 0.70 each on average; Ga3's p orbital along the axis of Vzz holds 0.80 electrons, and the two across it 0.79 each on average. These counts move charge from anions to cations, so they compare only between sites with like neighbours, and to about 0.03 electron. In our tests an imbalance of under 0.2 electron followed the gradient poorly.", "The gradient at Pd1 and Pd2 is what is left of large parts that cancel. In our repeats of gradients over 0.3 × 10²¹ V/m² that passed our other checks, our DFT code's and VASP's sizes differed by over a quarter at 3 of 36 sites of Pd and 12 of 55 of Pt.", "At Ca, Pd1, Pd2 and Sn, a coarser mesh of k-points may change the gradient by up to a quarter, or by 0.04 × 10²¹ V/m² where it is small."]}, "run_times": {"this_property": ["Our DFT code, r²SCAN single point with electric field gradients, 2 runs (10 atoms): 17 s (968 k-points) and 27 s (1,960 k-points) on 16 vCPUs (AMD EPYC).", "Our DFT code, r²SCAN single point (10 atoms, 432 k-points): 48 s on 4 vCPUs (AMD EPYC).", "Together these used 15 vCPU-minutes."]}}